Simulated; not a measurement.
{"conductor": "TaAs (TaAs type)", "space_group": "I4_1md (109)", "shape": "a free-standing (112) film whose faces are the two unlike sides of one cut, with the upper ending in Ta", "atoms_in_the_bare_cut's_repeat": "Ta6As6", "nominal_thickness_nm_at_r²SCAN's_lattice": 0.67, "series": ["The (112) films of TaAs (TaAs type) whose faces are the two unlike sides of one cut, with the upper ending in Ta", "Conductors' bare films of about 0.7 nm in thickness"], "about": "The ballistic conductance counts the channels that are open along the current, with the atoms at rest. It's the most that this perfect periodic structure could pass, with ideal contacts, and isn't a resistivity: a real line conducts far less once it's longer than a mean free path, and roughness can scatter its surface's states most.", "method": "Plane-wave PAW DFT in VASP, in r²SCAN, PBEsol, RPBE and PBEsol+SOC, at 450 eV, with the datasets As and Ta_pv, about 15 Å of vacuum and no dipole correction. The structure is r²SCAN's, and in PBEsol and RPBE it's scaled evenly to that method's own bulk volume, without being relaxed again. PBEsol+SOC adds spin–orbit coupling to PBEsol's converged potential, without further self-consistency. The self-consistent run, which gives the work function, has a Gaussian smearing of 0.06 eV, and k-points that span 60 Å or more. In its fixed potential we took the bands and their slopes at 120 k-points in r²SCAN. Our own script then continued each level linearly across its cell of that mesh, found the chemical potential at 300 K, and averaged the number of open channels over the electrons' energies. The bulk's values are calculated likewise, along the same direction, with our tests' finer mesh and shorter step, which may still leave them a few per cent too high. The nominal thickness is that of a layer that holds the conductor's atoms at the bulk's mean volume for an atom. The excess energy is at 0 K, over as much of the bulk crystal as its atoms make. 1 fΩ m² is 10⁻¹⁵ Ω m², and one quantum is 77.5 µS.", "structure_found_by": "It's a flat cut through the crystal. It keeps r²SCAN's bulk lattice along its plane, in the shortest repeat. PBEsol relaxed all its atoms, both as cut and from a shaken start with no symmetry. The shaken one ended no lower, to within 5 meV, so r²SCAN then relaxed the other. Longer repeats and other packings weren't searched, so it needn't be the lowest form, and a real film might reconstruct or break up. r²SCAN's relaxation has 0.1 eV of smearing, and k-points that span 40 Å or more. With those it also tried a start with parallel moments and one with mixed signs. The cell is 0.059 eV lower with moments, so it was relaxed again with them, and the other methods start from those. Each method's final run also started from larger moments, whose state is taken, with no further relaxation, if it's over 3 meV lower. Another magnetic order may be lower still.", "tests": "Our sums gave free electrons' exact conductance within 1% in one, two and three dimensions, but they can miscount at a node or a small gap, usually upwards, unless the mesh there is very fine. Several metals' bulk conductances are within about 1% of those that a second code, our DFT code, gave by another method, and CoSi's and CuAl2's within 3%. A finer mesh moved most tested bulks' by at most about 1%. In seven films, of Cu, Ru, Mo, NiAl, MoP, CoSi and NbAs, a cutoff of 600 eV, 5 Å more vacuum, denser k-points or a finer mesh for the bands moved r²SCAN's conductance by at most 1.1%, its excess energy by 0.4% and its work function by 0.03 eV (0.7%). ", "lab_check": "The conductance hasn't been checked against measurements. The work functions missed our check, on 24 clean faces of ten elements, in films of 1.5 nm or more, against Derry, Kern and Worth's recommended values (as arXiv:1902.07811 quotes them). On average r²SCAN's were 0.28 eV (5.9%) off, PBEsol's 0.20 eV (4.2%) and RPBE's 0.41 eV (8.7%), mostly too low, where our mark was 5%. Their changes between faces were 38 to 43% off, against a mark of 35%, though about 89% had the right sign.", "doubts": ["Some of these results are doubtful; see the notes after them."], "results": {"r²SCAN": {"ballistic_conductance_along": {"[1-10]": {"in_quanta_of_2e2_over_h_per_nm_of_width": 1.51, "per_area_of_the_cross_section_per_fOhm_m2": 0.174, "the_bulk's_per_fOhm_m2": 0.0411, "over_the_bulk's": 4.23, "quanta_with_the_chemical_potential_shifted_by_eV": {"-0.2": 2.13, "-0.1": 2.17, "+0.1": 1.75, "+0.2": 2.03}, "percent_in_the_up_spin": 38, "conductivity_over_the_bulk's_if_all_states_had_one_lifetime": 1.75}, "[11-1]": {"in_quanta_of_2e2_over_h_per_nm_of_width": 1.08, "per_area_of_the_cross_section_per_fOhm_m2": 0.124, "the_bulk's_per_fOhm_m2": 0.0241, "over_the_bulk's": 5.15, "quanta_with_the_chemical_potential_shifted_by_eV": {"-0.2": 2.52, "-0.1": 2.22, "+0.1": 1.09, "+0.2": 1.64}, "percent_in_the_up_spin": 47, "conductivity_over_the_bulk's_if_all_states_had_one_lifetime": 2.07}}, "density_of_states_at_the_chemical_potential_per_eV_and_atom_of_the_conductor": 0.41, "the_bulk's_density_of_states": 0.0314, "mean_of_the_two_faces'_work_functions_eV": 4.35, "excess_energy_eV_per_atom": 0.629, "excess_energy_per_nominal_surface_J_m2": 1.96, "moments_in_the_atoms'_spheres_muB": {"least": -0.45, "most": 0.47, "sum": 0.1}}, "PBEsol": {"lengths_scaled_by": 0.994, "ballistic_conductance_along": {"[1-10]": {"in_quanta_of_2e2_over_h_per_nm_of_width": 2.69, "per_area_of_the_cross_section_per_fOhm_m2": 0.311, "the_bulk's_per_fOhm_m2": 0.0407, "over_the_bulk's": 7.63, "quanta_with_the_chemical_potential_shifted_by_eV": {"-0.2": 3.69, "-0.1": 2.95, "+0.1": 3.85, "+0.2": 3.0}, "conductivity_over_the_bulk's_if_all_states_had_one_lifetime": 2.69}, "[11-1]": {"in_quanta_of_2e2_over_h_per_nm_of_width": 2.02, "per_area_of_the_cross_section_per_fOhm_m2": 0.233, "the_bulk's_per_fOhm_m2": 0.0245, "over_the_bulk's": 9.51, "quanta_with_the_chemical_potential_shifted_by_eV": {"-0.2": 2.81, "-0.1": 2.39, "+0.1": 3.9, "+0.2": 2.8}, "conductivity_over_the_bulk's_if_all_states_had_one_lifetime": 4.93}}, "density_of_states_at_the_chemical_potential_per_eV_and_atom_of_the_conductor": 0.738, "the_bulk's_density_of_states": 0.0321, "mean_of_the_two_faces'_work_functions_eV": 4.34, "excess_energy_eV_per_atom": 0.685, "excess_energy_per_nominal_surface_J_m2": 2.16, "moments_in_the_atoms'_spheres_muB": "none"}, "RPBE": {"lengths_scaled_by": 1.0099, "ballistic_conductance_along": {"[1-10]": {"in_quanta_of_2e2_over_h_per_nm_of_width": 2.16, "per_area_of_the_cross_section_per_fOhm_m2": 0.245, "the_bulk's_per_fOhm_m2": 0.0408, "over_the_bulk's": 6.01, "quanta_with_the_chemical_potential_shifted_by_eV": {"-0.2": 2.47, "-0.1": 2.57, "+0.1": 2.44, "+0.2": 2.82}, "percent_in_the_up_spin": 44, "conductivity_over_the_bulk's_if_all_states_had_one_lifetime": 2.32}, "[11-1]": {"in_quanta_of_2e2_over_h_per_nm_of_width": 1.73, "per_area_of_the_cross_section_per_fOhm_m2": 0.196, "the_bulk's_per_fOhm_m2": 0.0245, "over_the_bulk's": 8.0, "quanta_with_the_chemical_potential_shifted_by_eV": {"-0.2": 2.65, "-0.1": 2.58, "+0.1": 2.29, "+0.2": 3.13}, "percent_in_the_up_spin": 47, "conductivity_over_the_bulk's_if_all_states_had_one_lifetime": 3.76}}, "density_of_states_at_the_chemical_potential_per_eV_and_atom_of_the_conductor": 0.669, "the_bulk's_density_of_states": 0.0355, "mean_of_the_two_faces'_work_functions_eV": 4.14, "excess_energy_eV_per_atom": 0.544, "excess_energy_per_nominal_surface_J_m2": 1.66, "moments_in_the_atoms'_spheres_muB": {"least": -0.24, "most": 0.3, "sum": 0.14}}, "PBEsol+SOC": {"lengths_scaled_by": 0.994, "ballistic_conductance_along": {"[1-10]": {"in_quanta_of_2e2_over_h_per_nm_of_width": 2.36, "per_area_of_the_cross_section_per_fOhm_m2": 0.273, "the_bulk's_per_fOhm_m2": 0.0314, "over_the_bulk's": 8.67, "quanta_with_the_chemical_potential_shifted_by_eV": {"-0.2": 3.19, "-0.1": 2.84, "+0.1": 2.69, "+0.2": 2.93}, "conductivity_over_the_bulk's_if_all_states_had_one_lifetime": 4.01}, "[11-1]": {"in_quanta_of_2e2_over_h_per_nm_of_width": 1.77, "per_area_of_the_cross_section_per_fOhm_m2": 0.204, "the_bulk's_per_fOhm_m2": 0.0214, "over_the_bulk's": 9.55, "quanta_with_the_chemical_potential_shifted_by_eV": {"-0.2": 2.07, "-0.1": 1.93, "+0.1": 2.69, "+0.2": 2.55}, "conductivity_over_the_bulk's_if_all_states_had_one_lifetime": 5.34}}, "density_of_states_at_the_chemical_potential_per_eV_and_atom_of_the_conductor": 0.773, "the_bulk's_density_of_states": 0.038}}, "agreement_on_the_conductance_per_area": {"[1-10]": {"range_across_methods_as_percent_of_their_mean": 55, "it_is": "above the bulk's in every method"}, "[11-1]": {"range_across_methods_as_percent_of_their_mean": 57, "it_is": "above the bulk's in every method"}}, "inside_the_film": {"about": "In r²SCAN. The shares of the conductance along [1-10] weigh each state by its projections on the atoms' spheres, which favour d orbitals.", "layers": 6, "spacings_of_the_top_layers_in_the_bulk_and_here_A": [[0.372, -0.167], [1.878, 2.111], [0.372, 0.511]], "percent_of_the_conductance_by_layer_from_the_top": [["Ta2", 35.3], ["As2", 4.4], ["Ta2", 23.0], ["As2", 3.3], ["Ta2", 28.8], ["As2", 5.2]]}, "structure_in_r²SCAN": {"repeat_A": [[4.8713, 0.0, 0.0], [0.0, 6.3454, 0.0]], "currents'_directions": {"[1-10]": [1.0, 0.0, 0.0], "[11-1]": [0.0, -1.0, 0.0]}, "atoms_A": [["As", 3.836, 2.101, 7.344], ["As", 2.253, 5.274, 7.344], ["Ta", 1.398, 1.234, 8.025], ["Ta", -0.18, 4.407, 8.025], ["As", 1.283, 3.168, 9.686], ["As", -0.066, -0.005, 9.686], ["Ta", 3.709, 2.299, 10.197], ["Ta", 2.381, 5.472, 10.197], ["As", 3.611, 4.13, 12.308], ["As", 2.478, 0.957, 12.308], ["Ta", 1.147, 3.221, 12.141], ["Ta", 0.071, 0.048, 12.141]], "their_moments_muB": [-0.01, -0.01, 0.46, 0.46, -0.01, -0.01, 0.03, 0.03, 0.02, 0.02, -0.44, -0.44]}, "notes_on_the_results": {"doubts": ["It has moments in r²SCAN, unlike the bulk in these runs. r²SCAN tends to overestimate a metal's moments, so they may be too large or spurious.", "The methods differ by over half on the largest moment, which is part of their spread.", "In r²SCAN, PBEsol and PBEsol+SOC the conductance changes by over half within 0.1 eV of the chemical potential, so a small error in the levels would move it much."]}, "run_times": ["r²SCAN relaxation of a bulk crystal, in VASP, 2 runs (4 atoms): 40 to 210 s each on 16 vCPUs (AMD EPYC, Intel Xeon).", "r²SCAN bands of a bulk crystal, in VASP (4 atoms): 4,502 s on 32 vCPUs (Intel Xeon).", "PBEsol relaxation of a bulk crystal, in VASP, 2 runs (4 atoms): 20 to 116 s each on 16 vCPUs (AMD EPYC).", "PBEsol bands of a bulk crystal, in VASP (4 atoms): 2,964 s on 32 vCPUs (AMD EPYC).", "RPBE relaxation of a bulk crystal, in VASP, 2 runs (4 atoms): 23 to 119 s each on 16 vCPUs (AMD EPYC).", "RPBE bands of a bulk crystal, in VASP (4 atoms): 3,345 s on 32 vCPUs (AMD EPYC).", "PBEsol bands with spin–orbit coupling of a bulk crystal, in VASP (4 atoms): 20,873 s on 32 vCPUs (Intel Xeon).", "PBEsol relaxation of a film, in VASP, 2 runs (12 atoms): 557 to 1,001 s each on 16 vCPUs (AMD EPYC, Intel Xeon).", "r²SCAN relaxation of a film, in VASP, 2 runs (12 atoms): 1,552 to 1,845 s each on 16 vCPUs (AMD EPYC).", "r²SCAN single point of a film, in VASP, 3 runs (12 atoms): 1,107 to 4,783 s each on 16 vCPUs (AMD EPYC).", "r²SCAN relaxation of a film, in VASP, which ended unfinished (12 atoms): 2,725 s on 16 vCPUs (AMD EPYC).", "r²SCAN bands of a film, in VASP (12 atoms): 4,280 s on 16 vCPUs (AMD EPYC).", "r²SCAN single point of a bulk crystal, in VASP (4 atoms): 660 s on 16 vCPUs (Intel Xeon).", "PBEsol bands of a film, in VASP (12 atoms): 2,040 s on 16 vCPUs (AMD EPYC).", "PBEsol single point of a film, in VASP (12 atoms): 523 s on 16 vCPUs (AMD EPYC).", "PBEsol single point of a bulk crystal, in VASP (4 atoms): 321 s on 16 vCPUs (AMD EPYC).", "RPBE bands of a film, in VASP (12 atoms): 1,765 s on 16 vCPUs (AMD EPYC).", "RPBE single point of a film, in VASP (12 atoms): 409 s on 16 vCPUs (Intel Xeon).", "RPBE single point of a bulk crystal, in VASP (4 atoms): 257 s on 16 vCPUs (AMD EPYC).", "PBEsol bands with spin–orbit coupling of a film, in VASP (12 atoms): 3,806 s on 16 vCPUs (AMD EPYC)."]}